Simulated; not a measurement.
{"material": "amorphous SiO₂/largely crystalline HfO₂ with an oxide layer of 75% Sn and 25% Tm", "family": "dipole layers between amorphous silica and largely crystalline hafnia", "design": {"dopant": "Sn", "codopant": "Tm", "share": 25}, "added_cations_1e14_per_cm2": {"Sn": 5.44, "Tm": 1.81}, "method": "Learned potentials made this structure. NEP89 quenched the two films, and PET-MAD relaxed them, and then, with every mass set to 25 u, melted the middle of the stack at 5000 K, held it at 3200 K for 4.5 ps, cooled it to 1400 K in 9 ps and then to 100 K, and relaxed it. r²SCAN in our DFT code at 500 eV (PAW, Γ point, dipole correction) then relaxed it for up to 12 steps, towards 0.12 eV/Å. Atoms tagged 0 stayed where the potentials put them, and those tagged 2 moved as one body. The undoped stacks' and crystalline oxides' values were calculated beforehand in our DFT code, with the same PAW files. A threshold shift is the vacuum step of a blank, which is the same stack with a layer of HfO₂, less this stack's. The learned potential is poor for open 4f shells, so it melted Lu in place of Tm, and only the DFT relaxation tells the two apart. There Tm is trivalent, with its 4f electrons held in the core, so their levels are left out of the gap.", "check_against_measurements": "This method missed its check: for six elements, differences between mean shifts were 0.32 V off, where 0.25 was allowed and predicting no change gives 0.44. That supports a large change's direction, and not its size. The other quantities are unchecked. No measured shift was compared for Sn. No measured shift was compared for Tm.", "limits": "There is no silicon channel, gate metal or fixed charge, and the layer was put at the interface by hand. The potentials have no explicit long-range electrostatics. PET-MAD's energies favour large dipoles more than r²SCAN's do, so it probably exaggerates differences between layers. The slab's free faces can set its gap. The melt's height is fixed by an assumed volume for each oxide, which the added thickness mostly repeats.", "note": "This is one small glass. Its step scatters from glass to glass by 0.6 to 1.2 V, depending on the layer, so only the mean of many is a prediction. A state's shares are as our DFT code divides it among the atoms, and another division would give other shares.", "caution": "Some of these results are doubtful; see the notes after them.", "zero_of_the_shifts": "The blank only adds HfO₂ to HfO₂, which should shift nothing, yet its vacuum step lies 0.26 ± 0.05 V from that of the stack with no layer, for an unknown cause. So the zero of these shifts is unsure by about that much, and those from the blank were mostly more negative than the measured ones. This layer's mean shift is negative from the blank and positive from the stack with no layer, so the calculation doesn't show which way it moves a threshold.", "threshold_shift_of_all_cells_V": {"mean": -0.07, "standard_error": 0.075, "cells": 117, "mean_from_the_stack_with_no_layer": 0.19}, "r2SCAN": {"vacuum_step_hafnia_less_silica_eV": -1.694, "slab_gap_eV": 3.1, "highest_filled_state_shares": {"Si": 0.01, "O": 0.96, "Hf": 0.01, "Sn": 0.0, "Tm": 0.01}, "lowest_empty_state_shares": {"Si": 0.02, "O": 0.61, "Hf": 0.03, "Sn": 0.32, "Tm": 0.01}, "threshold_shift_V": -0.238, "largest_force_left_eV_per_angstrom": 0.091, "dopants": {"Sn": {"effective_coordination_number": 4.6, "oxygen_bond_angstrom": 1.996, "share_of_its_oxygens_on_Si": 0.45, "share_of_its_oxygens_on_Hf": 0.32}, "Tm": {"effective_coordination_number": 4.96, "oxygen_bond_angstrom": 2.188, "share_of_its_oxygens_on_Si": 0.18, "share_of_its_oxygens_on_Hf": 0.64}}, "Si_O_Si_bridges": 42, "oxygens_on_one_Si": 12, "O_O_bonds": 0}, "structure_from_the_learned_potentials": {"cell_angstrom": [10.5, 10.5, 29.0], "elements": "Si O O O O Si Si O O O Si O Si O O Si Si O Si Si O O O O O O O Si O O Si O O O O O O O Si O Si Si O O Si O Si O O O O Si O O O O Si O O O Si O O Si O O Si O O Si Si Si O Hf Hf O O O O O O O O Hf O Hf O O O O O Hf O Hf O Hf O O O O O Hf Hf O O Hf Hf O O O O O Hf Hf O O O O Hf Hf O O O O Hf Hf O O O O Hf Hf O O Hf Hf O Hf Hf O O O Hf O Sn O O O O O O Sn O O O Sn O Tm O Sn Tm O O Sn O O Sn", "tags": "00000101101101110010101010110010110000110110010101101101111000011010010022122212111111222121212112212111221211122211112212211211122222211221221111111111111111111111111", "positions_angstrom": [[2.89, 8.423, 5.673], [7.888, 6.806, 6.021], [8.286, 2.009, 6.999], [9.665, 8.575, 5.525], [4.387, 8.602, 5.097], [9.81, 10.01, 15.95], [6.776, 9.222, 8.554], [4.151, 3.4, 9.763], [0.188, 6.29, 10.091], [8.072, 8.752, 7.69], [8.034, 10.161, 13.434], [9.272, 4.217, 10.412], [1.938, 3.24, 6.74], [7.381, 10.433, 9.478], [7.982, 6.146, 13.288], [9.207, 5.734, 9.829], [1.843, 8.073, 8.214], [3.144, 2.26, 6.26], [7.62, 7.221, 12.172], [1.388, 6.0, 6.215], [5.705, 10.126, 11.48], [4.971, 0.527, 5.508], [8.924, 8.723, 16.528], [1.742, 9.541, 5.315], [6.226, 2.017, 10.435], [8.966, 5.626, 8.209], [8.22, 6.703, 10.704], [10.377, 3.338, 11.248], [0.643, 9.047, 7.673], [0.4, 2.81, 6.436], [0.383, 0.774, 9.955], [2.182, 4.626, 5.977], [3.733, 8.573, 11.399], [10.166, 3.661, 12.81], [7.006, 9.18, 5.262], [5.868, 2.868, 5.952], [1.496, 6.551, 7.746], [10.315, 5.756, 5.917], [1.651, 6.02, 13.677], [5.924, 8.309, 9.609], [8.16, 8.385, 6.096], [6.868, 0.592, 10.884], [10.12, 1.788, 10.963], [10.125, 0.452, 6.045], [8.85, 5.644, 6.586], [2.053, 0.828, 10.079], [0.329, 9.528, 6.135], [2.004, 8.003, 9.817], [4.987, 1.571, 8.011], [1.443, 3.578, 10.824], [1.593, 6.798, 12.222], [9.874, 1.693, 7.017], [0.194, 9.786, 10.604], [7.879, 0.7, 12.157], [2.157, 7.042, 5.237], [6.009, 7.429, 12.0], [5.302, 8.586, 11.107], [2.776, 5.541, 10.058], [8.092, 8.686, 12.735], [5.635, 9.435, 7.427], [4.702, 1.822, 6.419], [6.578, 3.609, 8.313], [3.113, 8.473, 7.29], [1.663, 6.56, 10.618], [0.926, 9.689, 15.931], [1.97, 3.516, 8.325], [2.61, 3.939, 9.752], [10.328, 1.296, 8.502], [8.047, 4.34, 6.122], [5.477, 2.669, 9.146], [7.188, 3.207, 6.844], [5.518, 9.542, 5.814], [3.528, 2.177, 22.075], [0.027, 0.706, 23.468], [1.793, 7.64, 18.668], [7.023, 2.176, 22.079], [5.272, 4.664, 23.845], [5.278, 7.105, 23.896], [5.3, 8.795, 20.225], [5.279, 9.913, 23.841], [3.507, 8.707, 18.346], [0.194, 5.893, 14.447], [6.483, 9.063, 17.95], [3.698, 10.098, 19.803], [3.269, 6.213, 17.982], [0.032, 4.832, 19.779], [0.024, 4.704, 21.888], [0.022, 7.428, 22.083], [0.032, 9.955, 21.884], [8.715, 0.819, 19.869], [1.78, 9.91, 23.839], [5.255, 7.434, 18.311], [3.525, 4.705, 21.889], [3.529, 4.882, 19.745], [0.025, 2.179, 22.082], [7.138, 5.01, 19.711], [1.849, 9.034, 20.269], [3.526, 7.425, 22.085], [8.773, 4.664, 23.843], [7.156, 6.527, 18.263], [7.03, 7.423, 22.076], [1.968, 2.455, 18.055], [8.84, 7.658, 18.262], [1.719, 6.165, 20.004], [1.78, 1.852, 23.891], [3.528, 0.706, 23.466], [5.32, 2.304, 18.548], [8.771, 7.108, 23.903], [2.023, 4.44, 16.242], [6.894, 0.955, 18.081], [8.863, 3.6, 20.203], [3.532, 9.95, 21.884], [7.026, 5.958, 23.472], [8.774, 3.294, 22.37], [3.707, 3.615, 18.155], [4.196, 9.889, 15.803], [8.997, 6.099, 19.792], [0.111, 3.681, 18.008], [7.024, 0.708, 23.47], [8.775, 8.544, 22.368], [0.899, 1.165, 19.098], [1.773, 4.66, 23.844], [8.779, 9.917, 23.836], [5.233, 6.034, 19.805], [6.003, 10.362, 16.356], [1.775, 8.541, 22.367], [8.58, 8.768, 20.027], [5.418, 1.777, 16.392], [5.346, 0.864, 20.079], [5.273, 1.857, 23.898], [5.274, 3.296, 22.37], [5.278, 8.542, 22.369], [1.769, 7.102, 23.897], [7.026, 9.954, 21.887], [0.021, 5.956, 23.473], [6.976, 10.185, 19.713], [1.842, 9.946, 13.244], [1.776, 3.294, 22.368], [3.522, 5.956, 23.475], [0.133, 8.77, 18.493], [8.773, 1.856, 23.897], [7.027, 4.701, 21.888], [10.383, 10.208, 19.834], [5.241, 6.95, 16.389], [2.121, 9.738, 11.344], [9.453, 0.793, 16.872], [2.202, 4.526, 13.339], [0.11, 6.407, 17.757], [3.467, 1.106, 18.47], [5.208, 3.556, 20.254], [1.968, 1.817, 16.036], [0.116, 5.047, 16.312], [6.765, 0.079, 14.479], [4.433, 4.083, 15.097], [1.841, 3.561, 20.109], [2.497, 0.014, 14.997], [7.151, 3.26, 13.577], [8.746, 2.245, 18.217], [3.554, 1.616, 13.903], [8.654, 4.409, 13.807], [5.619, 2.285, 14.374], [9.328, 10.32, 14.385], [2.66, 6.774, 14.707], [3.775, 5.758, 16.001], [6.965, 3.605, 18.311], [8.974, 4.159, 15.765], [2.652, 3.192, 14.685]]}, "structure_after_r2SCAN": {"cell_angstrom": [10.5, 10.5, 29.0], "elements": "Si O O O O Si Si O O O Si O Si O O Si Si O Si Si O O O O O O O Si O O Si O O O O O O O Si O Si Si O O Si O Si O O O O Si O O O O Si O O O Si O O Si O O Si O O Si Si Si O Hf Hf O O O O O O O O Hf O Hf O O O O O Hf O Hf O Hf O O O O O Hf Hf O O Hf Hf O O O O O Hf Hf O O O O Hf Hf O O O O Hf Hf O O O O Hf Hf O O Hf Hf O Hf Hf O O O Hf O Sn O O O O O O Sn O O O Sn O Tm O Sn Tm O O Sn O O Sn", "tags": "00000101101101110010101010110010110000110110010101101101111000011010010022122212111111222121212112212111221211122211112212211211122222211221221111111111111111111111111", "positions_angstrom": [[2.89, 8.423, 5.673], [7.888, 6.806, 6.021], [8.286, 2.009, 6.999], [9.665, 8.575, 5.525], [4.387, 8.602, 5.097], [10.202, 9.985, 15.608], [6.776, 9.222, 8.554], [4.196, 3.422, 9.744], [0.233, 6.271, 10.1], [8.072, 8.752, 7.69], [8.399, 10.196, 13.152], [9.392, 4.148, 10.36], [1.938, 3.24, 6.74], [7.367, 10.507, 9.36], [8.19, 6.276, 13.322], [9.266, 5.674, 9.808], [1.843, 8.073, 8.214], [3.144, 2.26, 6.26], [7.769, 7.246, 12.126], [1.388, 6.0, 6.215], [5.867, 10.155, 11.497], [4.971, 0.527, 5.508], [9.289, 8.702, 16.103], [1.742, 9.541, 5.315], [6.229, 2.038, 10.444], [8.966, 5.626, 8.209], [8.251, 6.59, 10.688], [10.505, 3.303, 11.22], [0.643, 9.047, 7.673], [0.4, 2.81, 6.436], [0.461, 0.743, 9.897], [2.182, 4.626, 5.977], [3.867, 8.616, 11.321], [10.325, 3.668, 12.78], [7.006, 9.18, 5.262], [5.868, 2.868, 5.952], [1.496, 6.551, 7.746], [10.315, 5.756, 5.917], [1.888, 6.119, 13.516], [6.042, 8.295, 9.65], [8.16, 8.385, 6.096], [6.959, 0.63, 10.793], [10.302, 1.748, 10.98], [10.125, 0.452, 6.045], [8.85, 5.644, 6.586], [2.134, 0.767, 9.925], [0.329, 9.528, 6.135], [2.066, 8.004, 9.791], [4.987, 1.571, 8.011], [1.564, 3.545, 10.817], [1.734, 6.951, 12.12], [9.874, 1.693, 7.017], [0.259, 9.759, 10.532], [8.109, 0.756, 11.923], [2.157, 7.042, 5.237], [6.155, 7.49, 12.069], [5.439, 8.612, 11.143], [2.826, 5.55, 9.996], [8.358, 8.724, 12.469], [5.635, 9.435, 7.427], [4.702, 1.822, 6.419], [6.578, 3.609, 8.313], [3.113, 8.473, 7.29], [1.72, 6.563, 10.561], [1.307, 9.612, 15.671], [1.97, 3.516, 8.325], [2.665, 3.948, 9.715], [10.328, 1.296, 8.502], [8.047, 4.34, 6.122], [5.494, 2.668, 9.132], [7.188, 3.207, 6.844], [5.518, 9.542, 5.814], [3.913, 2.3, 21.599], [0.412, 0.829, 22.992], [2.167, 7.735, 18.21], [7.409, 2.299, 21.603], [5.658, 4.787, 23.369], [5.664, 7.228, 23.42], [5.682, 8.904, 19.765], [5.665, 10.036, 23.365], [3.91, 8.771, 17.878], [0.434, 6.007, 14.269], [6.872, 9.104, 17.502], [4.079, 10.177, 19.33], [3.59, 6.268, 17.545], [0.395, 4.967, 19.336], [0.41, 4.827, 21.412], [0.407, 7.551, 21.606], [0.418, 10.078, 21.408], [9.08, 0.922, 19.405], [2.165, 10.034, 23.363], [5.642, 7.47, 17.804], [3.91, 4.828, 21.413], [3.898, 4.99, 19.287], [0.411, 2.302, 21.606], [7.5, 5.084, 19.261], [2.246, 9.139, 19.788], [3.911, 7.548, 21.609], [9.159, 4.787, 23.367], [7.539, 6.566, 17.811], [7.415, 7.547, 21.6], [2.357, 2.551, 17.619], [9.199, 7.717, 17.867], [2.097, 6.289, 19.582], [2.165, 1.975, 23.415], [3.914, 0.829, 22.99], [5.692, 2.4, 18.075], [9.157, 7.231, 23.427], [2.302, 4.359, 15.882], [7.259, 1.038, 17.599], [9.23, 3.701, 19.73], [3.917, 10.073, 21.408], [7.411, 6.081, 22.996], [9.159, 3.417, 21.894], [4.114, 3.739, 17.648], [4.56, 9.907, 15.355], [9.34, 6.202, 19.421], [0.462, 3.715, 17.626], [7.41, 0.831, 22.994], [9.16, 8.667, 21.891], [1.318, 1.256, 18.687], [2.158, 4.783, 23.368], [9.165, 10.04, 23.36], [5.597, 6.138, 19.333], [6.339, 10.43, 15.981], [2.16, 8.664, 21.891], [8.938, 8.87, 19.59], [5.715, 1.834, 15.934], [5.729, 0.964, 19.598], [5.659, 1.98, 23.422], [5.66, 3.419, 21.894], [5.664, 8.665, 21.893], [2.155, 7.226, 23.421], [7.412, 10.077, 21.411], [0.406, 6.079, 22.997], [7.354, 10.279, 19.256], [1.94, 9.916, 13.073], [2.162, 3.417, 21.892], [3.908, 6.079, 22.999], [0.479, 8.807, 18.094], [9.159, 1.98, 23.421], [7.412, 4.825, 21.412], [10.75, 10.322, 19.354], [5.628, 6.78, 15.956], [2.212, 9.707, 11.2], [9.877, 0.756, 16.556], [2.391, 4.644, 13.047], [0.452, 6.411, 17.425], [3.847, 1.202, 18.007], [5.576, 3.663, 19.782], [2.252, 1.806, 15.637], [0.416, 5.035, 16.003], [7.149, 0.114, 14.184], [4.648, 4.009, 14.6], [2.24, 3.673, 19.622], [2.809, 0.007, 14.697], [7.296, 3.382, 13.213], [9.103, 2.343, 17.745], [3.713, 1.586, 13.438], [8.773, 4.47, 13.672], [5.823, 2.208, 13.867], [9.725, 10.356, 14.05], [2.954, 6.787, 14.533], [4.112, 5.622, 15.652], [7.319, 3.684, 17.858], [9.241, 4.123, 15.567], [2.843, 3.171, 14.232]]}, "notes_on_the_results": {"known_limit": "Where our DFT code holds a lanthanide's 4f shell in the core, it uses pslibrary's PAW files with an added f projector. That projector was set by agreement with VASP, so a repeat in VASP isn't wholly independent. "}, "run_times": ["melt and quench of 2 cells with the learned potential PET-MAD, 64 runs (167 atoms): 2,134 to 5,450 s each on 4 vCPUs (AMD EPYC, Intel Xeon).", "r²SCAN relaxation in our DFT code, 127 runs (167 atoms): 148 to 1,973 s each on 16 vCPUs (AMD EPYC, Intel Xeon).", "HSE06 single point in our DFT code, 4 runs (167 atoms): 492 to 807 s each on 16 vCPUs (AMD EPYC)."]}